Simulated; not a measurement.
{"formula": "NaLiBeF4", "space_group": "Pnma", "property": "orbital make-up of the electronic states", "method": {"name": "r²SCAN, with Löwdin's projections of the states", "program": "our DFT code", "known_error": "In our tests on 61 crystals, our DFT code and VASP agreed within 0.05 eV on a centre and 1 point on a share nine times in ten, but another choice of orbitals often changes a share by 10 to 60% of itself, and typically moves a centre by 0.1 eV, or by 0.3 for an early metal's d and 0.7 for a metal's p."}, "notes": ["Our DFT code projects the states on free atoms' orbitals, made orthogonal by Löwdin's method, and our own script averages over energy, so counts and shares are approximate.", "A shell's centre is the mean energy of the middle 80% of its filled states, over all its element's atoms, and its marks are the means around their 10% and 90% points. Its count includes its share of the bonds, so a formally empty shell has one too.", "What a shell has below the lowest energy that is counted, as in the 2s bands of N, O and F, is left out, so its count can be short.", "Energies are from the valence-band top, and states are counted down to −12 eV. A shell may have gaps between its marks, so its centre is a mean and needn't be a level. Weight in a distant band can pull a mark far out, and the centre too.", "The shares of the highest filled and the lowest empty state are means over any states that are degenerate with them. Those within 0.3 eV can differ, since a flatter band nearby can outweigh that state.", "The remaining notes are on the crystal's structure and ground state.", "The gap of a halide in r²SCAN is typically 25 to 35% too narrow, by our tests."], "caution": "Some of these results are doubtful; see the notes after them.", "values": {"filled_shells": {"F 2p": {"electrons_per_atom": 5.7, "centre_eV": -1.21, "lower_mark_eV": -2.8, "upper_mark_eV": -0.2}}, "shares_within_0.3_eV_of_the_valence_band_top_percent": {"F 2p": 99, "the rest": 1}, "shares_within_0.3_eV_of_the_conduction_band_bottom_percent": {"F 2p": 2, "the rest": 98}, "shares_of_the_highest_filled_state_percent": {"F 2p": 100}, "shares_of_the_lowest_empty_state_percent": {"the rest": 100}}, "structure": {"cell": {"a": 10.69, "b": 6.13, "c": 4.594}, "sites": [["Na", "4c", 0.2265, 0.25, 0.4682], ["Li", "4a", 0, 0, 0], ["Be", "4c", 0.4216, 0.25, 0.9], ["F", "4c", 0.0535, 0.25, 0.7496], ["F", "4c", 0.4241, 0.25, 0.2329], ["F", "8d", 0.1443, 0.5464, 0.2681]], "relaxed_in": "r²SCAN", "starting_structure": "a calculated one from the Materials Project"}, "ground_state": {"method": "r²SCAN", "program": "our DFT code", "energy_above_hull_meV_per_atom": 0, "magnetic_order": "none"}, "notes_on_the_results": {"notes": ["The rest of the states lies in shells that aren't named, such as most elements' outer s, or in no orbital, as between the atoms. At the conduction-band bottom it is so large that the named shells are a poor description. Most metals' empty p shells aren't projected on, so their neighbours' counts and shares take in part of that weight."]}, "run_times": {"this_property": ["Our DFT code, r²SCAN single point with density of states (28 atoms, 72 k-points, 648-point k-mesh for the density of states): 48 s on 16 vCPUs (Intel Xeon)."]}}